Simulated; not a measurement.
{"formula": "NaFe2Br8", "space_group": "P-1", "property": "orbital make-up of the electronic states", "method": {"name": "r²SCAN+U+rVV10 (U = 2.5 eV on Fe), with Löwdin's projections of the states", "program": "our DFT code", "known_error": "In our tests on eleven compounds of Cr to Ni, VASP's U, which acts on other orbitals than our DFT code's, gave the d states 1 to 9 points more of the valence edge, in one made the lowest empty state another band's, and moved the d states' centre up by up to 0.4 eV and the anion's p down by up to 0.6 in the five where those were compared, while another choice of orbitals often changes a share by 10 to 60% of itself."}, "notes": ["Our DFT code projects the states on free atoms' orbitals, made orthogonal by Löwdin's method, and our own script averages over energy, so counts and shares are approximate.", "A shell's centre is the mean energy of the middle 80% of its filled states, over all its element's atoms, and its marks are the means around their 10% and 90% points. Its count includes its share of the bonds, so a formally empty shell has one too.", "Energies are from the valence-band top, and states are counted down to −12 eV, or −17 for Br 4p. A shell may have gaps between its marks, so its centre is a mean and needn't be a level. Weight in a distant band can pull a mark far out, and the centre too.", "The U lowers the filled states of the shell that it acts on and raises the empty ones, so these figures depend on its size.", "The shares of the highest filled and the lowest empty state are means over any states that are degenerate with them. Those within 0.3 eV can differ, since a flatter band nearby can outweigh that state.", "The rest of the states lies in shells that aren't named, such as most elements' outer s, or in no orbital, as between the atoms. Most metals' empty p shells aren't projected on, so their neighbours' counts and shares take in part of that weight.", "These states are calculated without spin–orbit coupling, which would split Br 4p.", "The remaining notes are on the crystal's structure and ground state.", "In our tests on five chlorides and bromides, the gap in r²SCAN with a U was up to 1.5 eV too narrow.", "r²SCAN+U+rVV10 can choose the wrong magnetic order, or give one to a crystal that really has none."], "structure": {"cell": {"a": 6.597, "b": 6.627, "c": 8.185, "alpha": 91.63, "beta": 96.61, "gamma": 100.98}, "sites": [["Na", "1a", 0, 0, 0], ["Fe", "2i", 0.3473, 0.8247, 0.7269], ["Br", "2i", 0.1654, 0.6629, 0.472], ["Br", "2i", 0.2252, 0.6545, 0.9519], ["Br", "2i", 0.2844, 0.1582, 0.7519], ["Br", "2i", 0.3002, 0.1736, 0.2862]], "relaxed_in": "r²SCAN+U+rVV10 (U = 2.5 eV on Fe)", "starting_structure": "a calculated one from the Alexandria database"}, "values": {"filled_shells": {"Fe 3d": {"electrons_per_atom": 5.9, "centre_eV": -5.4, "lower_mark_eV": -6.1, "upper_mark_eV": -1.4}, "Br 4p": {"electrons_per_atom": 5.4, "centre_eV": -1.51, "lower_mark_eV": -3.3, "upper_mark_eV": -0.3}}, "shares_within_0.3_eV_of_the_valence_band_top_percent": {"Br 4p": 95, "Fe 3d": 4, "the rest": 1}, "shares_within_0.3_eV_of_the_conduction_band_bottom_percent": {"Br 4p": 96, "Fe 3d": 2, "the rest": 2}, "shares_of_the_highest_filled_state_percent": {"Br 4p": 97, "Fe 3d": 2, "the rest": 1}, "shares_of_the_lowest_empty_state_percent": {"Br 4p": 95, "Fe 3d": 2, "the rest": 3}}, "ground_state": {"method": "r²SCAN+U+rVV10", "program": "our DFT code", "energy_above_hull_meV_per_atom": 88, "magnetic_order": "antiferromagnetic"}, "notes_on_the_results": {"notes": ["The remaining notes are on the crystal's structure and ground state.", "The crystal's relaxation began in space group C2/m with 11 atoms in the primitive cell, and didn't keep that symmetry."]}, "run_times": {"this_property": ["Our DFT code, r²SCAN+U+rVV10 single point with density of states (22 atoms, 4×4×4 k-mesh, 7×7×7 k-mesh for the density of states, spin-polarised): 6.4 min on 16 vCPUs (Intel Xeon)."]}}